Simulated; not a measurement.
{"formula": "CaO", "space_group": "Fm-3m", "property": "relaxed structure and ground state", "method": {"name": "r²SCAN+rVV10", "program": "dft", "in_general": "The crystal is relaxed with density functional theory in a plane-wave PAW code, using r²SCAN+rVV10, with spin. That is r²SCAN, a meta-GGA functional, with the nonlocal rVV10 term for dispersion forces. DFT starts from a learned potential's guess (PET-MAD or PET-OMat) where that lies near the starting structure, and from the starting structure too where the guess goes far. A few collinear magnetic orders are tried wherever a moment survives, and the relaxation keeps the starting symmetry unless such an order lowers it. All this is at 0 K, for perfectly ordered crystals, without zero-point energy, spin–orbit coupling or a Hubbard U."}, "values": {"volume_Å3_per_atom": 13.65, "density_g_per_cm3": 3.41, "formation_energy_eV_per_atom": -3.28, "cohesive_energy_eV_per_atom": 5.81, "band_gap_eV": 4.16, "least_direct_gap_eV": 4.54, "magnetic_order": "none"}, "structure": {"cell": {"a": 4.78}, "sites": [["Ca", "4a", 0, 0, 0], ["O", "4b", 0.5, 0.5, 0.5]], "relaxed_in": "r²SCAN+rVV10", "starting_structure": "a measured one from the Crystallography Open Database", "before_relaxation": {"space_group": "Fm-3m", "cell": {"a": 4.811}, "sites": [["Ca", "4a", 0, 0, 0], ["O", "4b", 0.5, 0.5, 0.5]]}}, "measured": ["Measured at 300 K: a = 4.811 Å (Fiquet et al., Physics and Chemistry of Minerals, 1999; COD 9006712). The relaxed volume is 1.9% smaller."], "notes_on_the_results": {"notes": ["Relaxed CaO: space group Fm-3m, 2 atoms in the primitive cell, 13.65 Å³ per atom, 3.41 g/cm³", "Neighbours: Ca has 6 O at 2.39 Å [CaO₆ octahedron]. O has 6 Ca at 2.39 Å. The shortest Ca–Ca distance is 3.38 Å.", "Formation energy: −3.280 eV per atom, from fcc Ca (space group Fm-3m) and O₂ molecules.", "Cohesive energy: 5.81 eV per atom, from free atoms. The elements' own are Ca 2.21, O 2.85.", "Magnetism: no moments survive from a start with parallel spins.", "Band gap (r²SCAN+rVV10): 4.16 eV, indirect, from Γ to X. The least direct gap is 4.54 eV, at X."]}, "run_times": {"this_calculation": ["r²SCAN+rVV10 single point, 2 runs (2 atoms): 1 s (11×11×11 k-mesh) and 3 s (7×7×7 k-mesh, spin-polarised) on 4 vCPUs (Intel Xeon).", "r²SCAN+rVV10 relaxation (2 atoms, 7×7×7 k-mesh, 4 steps): 11 s on 4 vCPUs (Intel Xeon).", "r²SCAN+rVV10 single point with band energies, 2 runs (2 atoms, 7×7×7 k-mesh): 2 s (bands at 73 k-points) and 6 s (bands at 5 k-points) on 4 vCPUs (Intel Xeon).", "Together these used 92 vCPU-seconds."]}}